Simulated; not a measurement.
{"formula": "NaAgIn2S4", "space_group": "I-4", "property": "electric field gradients and quadrupole couplings", "method": {"name": "r²SCAN+rVV10", "program": "dft", "known_error": "In our tests on 74 crystals, 83 quadrupole couplings of various elements lay typically 10% from the measured ones, and within 25% four times in five, though small ones can be far off."}, "notes": ["The gradients are for atoms at rest. Vzz is the tensor's principal value of largest size. A coupling is the size of eQVzz/h, for the isotope's tabulated quadrupole moment Q (Stone, IAEA, INDC(NDS)-0833, 2021). A site's number counts its element's sites in the structure's order.", "Spin–orbit coupling is left out, which can move the gradients at and beside In. In our tests it moved some heavy elements' by next to nothing, and Bi's in Bi₂Se₃ by over half.", "The remaining notes are on the crystal's structure and ground state.", "r²SCAN+rVV10 puts Cu's and Ag's filled d levels too high, so such a compound's gap is typically 0.6 to 1.1 eV too narrow, and can close."], "structure": {"cell": {"a": 6.087, "c": 10.891}, "sites": [["Na", "2a", 0, 0, 0], ["Ag", "2c", 0, 0.5, 0.25], ["In", "2b", 0, 0, 0.5], ["In", "2d", 0, 0.5, 0.75], ["S", "8g", 0.2277, 0.2416, 0.6294]], "relaxed_in": "r²SCAN+rVV10", "starting_structure": "a calculated one from the Open Quantum Materials Database"}, "values": {"sites": {"Na": {"Vzz_1e21_V_per_m2": 0.6, "asymmetry": 0.0, "isotope": "23Na", "quadrupole_coupling_size_MHz": 1.51, "highest_NQR_line_MHz": 0.754}, "Ag": {"Vzz_1e21_V_per_m2": 5.38, "asymmetry": 0.0}, "In1": {"Vzz_1e21_V_per_m2": -0.63, "asymmetry": 0.0, "Vzz_axis": "along c", "isotope": "115In", "quadrupole_coupling_size_MHz": 11.8, "highest_NQR_line_MHz": 1.97}, "In2": {"Vzz_1e21_V_per_m2": 2.96, "asymmetry": 0.0, "Vzz_axis": "along c", "isotope": "115In", "quadrupole_coupling_size_MHz": 55.2, "highest_NQR_line_MHz": 9.2}, "S": {"Vzz_1e21_V_per_m2": -10.0, "asymmetry": 0.59, "isotope": "33S", "quadrupole_coupling_size_MHz": 16.8, "highest_NQR_line_MHz": 8.89}}}, "ground_state": {"method": "r²SCAN+rVV10", "program": "dft", "energy_above_hull_meV_per_atom": 45, "magnetic_order": "none"}, "notes_on_the_results": {"notes": ["By Löwdin's projections, In1's p orbital along the axis of Vzz holds 0.51 electrons, and the two across it 0.51 each on average; In2's p orbital along the axis of Vzz holds 0.50 electrons, and the two across it 0.51 each on average. These counts move charge from anions to cations, so they compare only between sites with like neighbours, and to about 0.03 electron. In our tests an imbalance of under 0.2 electron followed the gradient poorly."]}, "run_times": {"this_property": ["r²SCAN+rVV10 single point with electric field gradients (8 atoms, 200 k-points): 23 s on 4 vCPUs (Intel Xeon).", "r²SCAN+rVV10 single point (8 atoms, 200 k-points): 20 s on 4 vCPUs (Intel Xeon).", "Together these used 2.9 vCPU-minutes."]}}